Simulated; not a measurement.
{"pair": "Ne–Sr", "atomic_numbers": [10, 38], "series": ["Short-range repulsion between Ne and another atom", "Short-range repulsion between Sr and another atom"], "about": "The energy of two neutral atoms as they're pushed together, over that of the separate atoms in the same method. It sets how an ion scatters and slows in plasma etching, sputtering and implantation. Each value is that of the lowest electronic state found with the nuclei at rest. A real collision can be too fast to stay in that state, and can eject electrons, and in a solid the neighbours change the last few eV.", "method": "All-electron calculations in PySCF, spin-unrestricted, with scalar relativity (spin-free X2C), Gaussian nuclei, density fitting and no spin–orbit coupling. The basis is Dyall's uncontracted all-electron triple-zeta one, to which we added even-tempered diffuse functions, and d and f functions in its gaps. It has no counterpoise correction. Of the functionals, r²SCAN is the main one, and only ωB97M-V has a term for dispersion.", "search": "At each distance r²SCAN searched the spins and the numbers of filled σ, π, δ and φ orbitals, in the like double-zeta basis, with real orbitals and the symmetry C2v. It moved one electron at a time, tried the neighbouring distances' configurations and orbitals, and tried opposite spins on the two atoms. The other methods ranked up to twelve of its configurations within 2 eV of its lowest, in that basis. Its own lowest few and each of theirs were then run in the triple-zeta basis, where each method gives its lowest. They all start from r²SCAN's orbitals, so they can miss a state that it puts higher or lacks, as where Hartree–Fock would part the two spins further, or slide into another of the same symmetry. No solution's stability was tested, so one may be a saddle point, and too high. For each free atom, up to eight within 2 eV were run in every method. A d-block atom was also run from every high-spin filling of its s and d orbitals, and of their hybrids. Under about 100 eV, Hartree–Fock then made a like search of its own for the pair, and gives the lower of its two results. MP2 and CCSD(T) weren't run on that search's states.", "correlated_methods": "CCSD(T) is unrestricted MP2 in the triple-zeta basis, plus the difference between CCSD(T) and MP2 in the double-zeta one, without its highest empty orbitals. For the pair it's the lowest over the configurations that are lowest in r²SCAN, ωB97M-V or MP2. A run with an amplitude over 0.6 has broken down, and isn't counted, for the pair or for an atom. CCSD(T) also needs the same Hartree–Fock determinant in both bases. So under 100 eV it isn't given where a jump in the difference between their MP2 correlation energies suggests otherwise, as at about 0.2% of points. MP2 and CCSD(T) correlate the outer 36 of the 48 electrons, and are given only at distances where a gap still lies between those and the rest. In MP2 tests of four heavy pairs that freeze shallow shells, that raised the repulsion by up to 4% at 20 to 110 eV, and by up to 16% at a few eV.", "formulas": "ZBL, Kr–C and Molière aren't calculations of this pair. They're the general screened Coulomb formulas that simulators of sputtering and implantation use, with the last two on Firsov's screening length, as in SDTrimSP's manual (Mutzke et al., report IPP 2019-02).", "numerical_checks": "A sample of 89 pairs was searched again, about twice as widely. Atoms with open d shells are the hardest to search, and there is one such atom in 39 of those pairs, and two in 14. Of the sample's 1845 distances, the second search was over 0.05 eV lower at 5 (at worst by 0.08 eV, for Mg–La at 2.2 Å, or 4% of its energy of 2.11 eV), and the first at 4 (at worst by 0.12 eV, for Br–Zr at 2 Å, or 7.1% of its energy of -1.67 eV). At 24 test geometries of 12 pairs, a much finer grid, exact integrals on the same density, and dropping fewer nearly dependent functions each moved r²SCAN's repulsion by at most 0.004 eV, and at most 0.7%.", "lab_check": "This sort of pair hasn't been checked against measurements, which we have only for pairs of noble gases. Pairs of noble gases missed our check against 26 curves of 14 pairs, which were fitted to the scattering of fast beams between 1954 and 1974, and mostly come from one review (Leonas, Sov. Phys. Usp. 15, 266 (1973)). At the middles of those curves, from 0.4 to 78 eV, r²SCAN's closest approach is off by a mean 5.4% (the mark was 5%, the signed mean is +3.7% and the worst 13%), CCSD(T)'s by 5.4% and the ZBL formula's by 9.7%. In its changes between pairs, of a mean 0.61 Å, r²SCAN is off by 21% (the mark was a third), with the right sign in 219 of the 222 over 0.1 Å.", "free_atoms_in_r²SCAN": {"Ne": {"spin": 0, "highest_filled_level_eV": -13.97}, "Sr": {"spin": 0, "highest_filled_level_eV": -3.58}}, "energies_eV": [{"distance_Å": 0.2, "r²SCAN": 7317.6, "LDA": 7304.6, "PBE0": 7316.1, "ωB97M-V": 7319.6, "Hartree–Fock": 7328.3, "MP2": 7321.8, "CCSD(T)": 7322.7, "ZBL": 7198.8, "Kr–C": 7218.7, "Molière": 6984.2}, {"distance_Å": 0.25, "r²SCAN": 4608.8, "LDA": 4598.7, "PBE0": 4607.9, "ωB97M-V": 4611.0, "Hartree–Fock": 4618.1, "MP2": 4612.2, "CCSD(T)": 4613.1, "ZBL": 4484.7, "Kr–C": 4545.9, "Molière": 4474.2}, {"distance_Å": 0.3, "r²SCAN": 3022.7, "LDA": 3014.0, "PBE0": 3021.6, "ωB97M-V": 3024.0, "Hartree–Fock": 3029.5, "MP2": 3024.4, "CCSD(T)": 3024.9, "ZBL": 2953.9, "Kr–C": 3028.1, "Molière": 3058.6}, {"distance_Å": 0.35, "r²SCAN": 2059.5, "LDA": 2052.0, "PBE0": 2058.5, "ωB97M-V": 2060.5, "Hartree–Fock": 2064.7, "MP2": 2060.8, "CCSD(T)": 2061.0, "ZBL": 2027.5, "Kr–C": 2098.6, "Molière": 2189.0}, {"distance_Å": 0.4, "r²SCAN": 1456.8, "LDA": 1450.2, "PBE0": 1455.9, "ωB97M-V": 1457.8, "Hartree–Fock": 1461.3, "MP2": 1458.0, "CCSD(T)": 1458.2, "ZBL": 1437.1, "Kr–C": 1498.5, "Molière": 1619.4}, {"distance_Å": 0.45, "r²SCAN": 1066.6, "LDA": 1060.6, "PBE0": 1065.9, "ωB97M-V": 1067.6, "Hartree–Fock": 1070.9, "MP2": 1067.9, "CCSD(T)": 1068.1, "ZBL": 1045.4, "Kr–C": 1095.7, "Molière": 1227.6}, {"distance_Å": 0.5, "r²SCAN": 802.3, "LDA": 796.9, "PBE0": 801.8, "ωB97M-V": 803.4, "Hartree–Fock": 806.8, "MP2": 803.7, "CCSD(T)": 803.9, "ZBL": 777.0, "Kr–C": 817.0, "Molière": 947.8}, {"distance_Å": 0.6, "r²SCAN": 468.4, "LDA": 464.3, "PBE0": 468.1, "ωB97M-V": 469.5, "Hartree–Fock": 472.4, "MP2": 469.7, "CCSD(T)": 469.9, "ZBL": 451.5, "Kr–C": 476.1, "Molière": 587.3}, {"distance_Å": 0.7, "r²SCAN": 274.7, "LDA": 272.0, "PBE0": 274.6, "ωB97M-V": 275.8, "Hartree–Fock": 277.0, "MP2": 275.8, "CCSD(T)": 275.8, "ZBL": 276.3, "Kr–C": 291.7, "Molière": 377.0}, {"distance_Å": 0.8, "r²SCAN": 165.4, "LDA": 163.3, "PBE0": 165.3, "ωB97M-V": 166.3, "Hartree–Fock": 167.1, "MP2": 166.4, "CCSD(T)": 166.2, "ZBL": 175.7, "Kr–C": 185.6, "Molière": 247.8}, {"distance_Å": 0.9, "r²SCAN": 104.5, "LDA": 102.6, "PBE0": 104.3, "ωB97M-V": 104.8, "Hartree–Fock": 105.6, "MP2": 104.9, "CCSD(T)": 104.7, "ZBL": 115.1, "Kr–C": 121.7, "Molière": 165.7}, {"distance_Å": 1.0, "r²SCAN": 68.87, "LDA": 67.23, "PBE0": 68.71, "ωB97M-V": 69.14, "Hartree–Fock": 70.09, "MP2": 69.3, "CCSD(T)": 69.23, "ZBL": 77.25, "Kr–C": 81.67, "Molière": 112.2}, {"distance_Å": 1.1, "r²SCAN": 46.92, "LDA": 45.45, "PBE0": 46.8, "ωB97M-V": 47.17, "Hartree–Fock": 48.25, "MP2": 47.39, "CCSD(T)": 47.37, "ZBL": 52.87, "Kr–C": 55.82, "Molière": 76.82}, {"distance_Å": 1.2, "r²SCAN": 32.41, "LDA": 31.07, "PBE0": 32.33, "ωB97M-V": 32.66, "Hartree–Fock": 33.78, "MP2": 32.87, "CCSD(T)": 32.9, "ZBL": 36.82, "Kr–C": 38.7, "Molière": 53.02}, {"distance_Å": 1.3, "r²SCAN": 22.35, "LDA": 21.15, "PBE0": 22.29, "ωB97M-V": 22.59, "Hartree–Fock": 23.65, "MP2": 22.74, "CCSD(T)": 22.8, "ZBL": 26.04, "Kr–C": 27.15, "Molière": 36.85}, {"distance_Å": 1.4, "r²SCAN": 15.27, "LDA": 14.23, "PBE0": 15.24, "ωB97M-V": 15.49, "Hartree–Fock": 16.43, "MP2": 15.6, "CCSD(T)": 15.67, "ZBL": 18.67, "Kr–C": 19.22, "Molière": 25.76}, {"distance_Å": 1.5, "r²SCAN": 10.33, "LDA": 9.455, "PBE0": 10.33, "ωB97M-V": 10.53, "Hartree–Fock": 11.31, "MP2": 10.62, "CCSD(T)": 10.67, "ZBL": 13.57, "Kr–C": 13.71, "Molière": 18.11}, {"distance_Å": 1.6, "r²SCAN": 6.928, "LDA": 6.213, "PBE0": 6.962, "ωB97M-V": 7.117, "Hartree–Fock": 7.742, "MP2": 7.184, "CCSD(T)": 7.228, "ZBL": 9.973, "Kr–C": 9.836, "Molière": 12.78}, {"distance_Å": 1.8, "r²SCAN": 3.082, "LDA": 2.619, "PBE0": 3.151, "ωB97M-V": 3.234, "Hartree–Fock": 3.64, "MP2": 3.294, "CCSD(T)": 3.309, "ZBL": 5.568, "Kr–C": 5.14, "Molière": 6.441}, {"distance_Å": 2.0, "r²SCAN": 1.393, "LDA": 1.096, "PBE0": 1.473, "ωB97M-V": 1.51, "Hartree–Fock": 1.789, "MP2": 1.57, "CCSD(T)": 1.569, "ZBL": 3.229, "Kr–C": 2.727, "Molière": 3.287}, {"distance_Å": 2.2, "r²SCAN": 0.674, "LDA": 0.478, "PBE0": 0.749, "ωB97M-V": 0.762, "Hartree–Fock": 0.972, "MP2": 0.821, "CCSD(T)": 0.813, "ZBL": 1.933, "Kr–C": 1.463, "Molière": 1.694}, {"distance_Å": 2.4, "r²SCAN": 0.371, "LDA": 0.229, "PBE0": 0.429, "ωB97M-V": 0.433, "Hartree–Fock": 0.604, "MP2": 0.488, "CCSD(T)": 0.48, "ZBL": 1.188, "Kr–C": 0.792, "Molière": 0.88}, {"distance_Å": 2.6, "r²SCAN": 0.235, "LDA": 0.12, "PBE0": 0.274, "ωB97M-V": 0.274, "Hartree–Fock": 0.421, "MP2": 0.325, "CCSD(T)": 0.32, "ZBL": 0.746, "Kr–C": 0.432, "Molière": 0.461}, {"distance_Å": 2.8, "r²SCAN": 0.164, "LDA": 0.062, "PBE0": 0.185, "ωB97M-V": 0.183, "Hartree–Fock": 0.314, "MP2": 0.229, "CCSD(T)": 0.228, "ZBL": 0.476, "Kr–C": 0.237, "Molière": 0.243}, {"distance_Å": 3.0, "r²SCAN": 0.119, "LDA": 0.026, "PBE0": 0.125, "ωB97M-V": 0.122, "Hartree–Fock": 0.239, "MP2": 0.164, "CCSD(T)": 0.167, "ZBL": 0.308, "Kr–C": 0.131, "Molière": 0.128}, {"distance_Å": 3.25, "r²SCAN": 0.079, "LDA": -0.002, "PBE0": 0.074, "ωB97M-V": 0.069, "Hartree–Fock": 0.169, "MP2": 0.105, "CCSD(T)": 0.111, "ZBL": 0.181, "Kr–C": 0.063, "Molière": 0.058}, {"distance_Å": 3.5, "r²SCAN": 0.051, "LDA": -0.017, "PBE0": 0.04, "ωB97M-V": 0.034, "Hartree–Fock": 0.116, "MP2": 0.063, "CCSD(T)": 0.072, "ZBL": 0.108, "Kr–C": 0.03, "Molière": 0.027}], "closest_approach": {"about": "The turning point of a head-on collision with that energy in the centre-of-mass frame, by interpolating each method's energies.", "values": [{"energy_eV": 1, "distance_Å": {"r²SCAN": 2.088, "LDA": 2.022, "PBE0": 2.11, "ωB97M-V": 2.117, "Hartree–Fock": 2.189, "MP2": 2.135, "CCSD(T)": 2.133, "ZBL": 2.473, "Kr–C": 2.324, "Molière": 2.361}, "formulas'_errors_in_%_of_r²SCAN's_distance": {"ZBL": 18.4, "Kr–C": 11.3, "Molière": 13.1}, "of_the_methods_but_Hartree–Fock": {"spread_in_%_of_r²SCAN's_distance": 5.4, "against_ZBL": "all stop the atoms closer together"}}, {"energy_eV": 3, "distance_Å": {"r²SCAN": 1.807, "LDA": 1.768, "PBE0": 1.813, "ωB97M-V": 1.819, "Hartree–Fock": 1.853, "MP2": 1.825, "CCSD(T)": 1.826, "ZBL": 2.028, "Kr–C": 1.97, "Molière": 2.027}, "formulas'_errors_in_%_of_r²SCAN's_distance": {"ZBL": 12.2, "Kr–C": 9.0, "Molière": 12.2}, "of_the_methods_but_Hartree–Fock": {"spread_in_%_of_r²SCAN's_distance": 3.2, "against_ZBL": "all stop the atoms closer together"}}, {"energy_eV": 10, "distance_Å": {"r²SCAN": 1.508, "LDA": 1.486, "PBE0": 1.508, "ωB97M-V": 1.513, "Hartree–Fock": 1.533, "MP2": 1.515, "CCSD(T)": 1.517, "ZBL": 1.599, "Kr–C": 1.595, "Molière": 1.671}, "formulas'_errors_in_%_of_r²SCAN's_distance": {"ZBL": 6.0, "Kr–C": 5.8, "Molière": 10.8}, "of_the_methods_but_Hartree–Fock": {"spread_in_%_of_r²SCAN's_distance": 2.0, "against_ZBL": "all stop the atoms closer together"}}, {"energy_eV": 30, "distance_Å": {"r²SCAN": 1.221, "LDA": 1.209, "PBE0": 1.22, "ωB97M-V": 1.223, "Hartree–Fock": 1.233, "MP2": 1.225, "CCSD(T)": 1.225, "ZBL": 1.259, "Kr–C": 1.272, "Molière": 1.357}, "formulas'_errors_in_%_of_r²SCAN's_distance": {"ZBL": 3.1, "Kr–C": 4.1, "Molière": 11.2}, "of_the_methods_but_Hartree–Fock": {"spread_in_%_of_r²SCAN's_distance": 1.3, "against_ZBL": "all stop the atoms closer together"}}, {"energy_eV": 100, "distance_Å": {"r²SCAN": 0.91, "LDA": 0.906, "PBE0": 0.91, "ωB97M-V": 0.911, "Hartree–Fock": 0.913, "MP2": 0.911, "CCSD(T)": 0.911, "ZBL": 0.935, "Kr–C": 0.949, "Molière": 1.03}, "formulas'_errors_in_%_of_r²SCAN's_distance": {"ZBL": 2.7, "Kr–C": 4.2, "Molière": 13.2}, "of_the_methods_but_Hartree–Fock": {"spread_in_%_of_r²SCAN's_distance": 0.6, "against_ZBL": "all stop the atoms closer together"}}, {"energy_eV": 300, "distance_Å": {"r²SCAN": 0.683, "LDA": 0.681, "PBE0": 0.683, "ωB97M-V": 0.684, "Hartree–Fock": 0.685, "MP2": 0.684, "CCSD(T)": 0.684, "ZBL": 0.683, "Kr–C": 0.694, "Molière": 0.754}, "formulas'_errors_in_%_of_r²SCAN's_distance": {"ZBL": -0.1, "Kr–C": 1.6, "Molière": 10.3}, "of_the_methods_but_Hartree–Fock": {"spread_in_%_of_r²SCAN's_distance": 0.4, "against_ZBL": "they disagree on the sign"}}, {"energy_eV": 1000, "distance_Å": {"r²SCAN": 0.461, "LDA": 0.46, "PBE0": 0.4609, "ωB97M-V": 0.4612, "Hartree–Fock": 0.4618, "MP2": 0.4612, "CCSD(T)": 0.4613, "ZBL": 0.4573, "Kr–C": 0.4652, "Molière": 0.4894}, "formulas'_errors_in_%_of_r²SCAN's_distance": {"ZBL": -0.8, "Kr–C": 0.9, "Molière": 6.2}, "of_the_methods_but_Hartree–Fock": {"spread_in_%_of_r²SCAN's_distance": 0.3, "against_ZBL": "all stop the atoms farther apart"}}, {"energy_eV": 3000, "distance_Å": {"r²SCAN": 0.3009, "LDA": 0.3006, "PBE0": 0.3009, "ωB97M-V": 0.301, "Hartree–Fock": 0.3012, "MP2": 0.301, "CCSD(T)": 0.301, "ZBL": 0.298, "Kr–C": 0.3012, "Molière": 0.3027}, "formulas'_errors_in_%_of_r²SCAN's_distance": {"ZBL": -1.0, "Kr–C": 0.1, "Molière": 0.6}, "of_the_methods_but_Hartree–Fock": {"spread_in_%_of_r²SCAN's_distance": 0.2, "against_ZBL": "all stop the atoms farther apart"}}]}, "momentum_transfer_cross_section": {"about": "The classical scattering integral of 1 − cos θ over the impact area, at that energy in the centre-of-mass frame, by our own quadrature. A calculated curve counts only where it's positive, so the pair's attraction is left out. The nuclear stopping is the energy that the moving atom loses to one at rest, integrated over the impact area, and so is that area times half its loss in a head-on collision. It's for the elements' mean masses, and leaves out electronic stopping.", "values": [{"energy_eV": 100, "area_Å²": {"r²SCAN": 3.15, "LDA": 3.11, "PBE0": 3.14, "ωB97M-V": 3.15, "Hartree–Fock": 3.18, "MP2": 3.16, "CCSD(T)": 3.16, "ZBL": 3.31, "Kr–C": 3.41, "Molière": 3.98}, "formulas'_errors_in_%_of_r²SCAN's_area": {"ZBL": 5.2, "Kr–C": 8.4, "Molière": 26.6}, "nuclear_stopping": {"Ne on Sr": {"energy_in_the_laboratory_eV": 123, "eV_Å²": {"r²SCAN": 118.0, "ZBL": 124.0}}, "Sr on Ne": {"energy_in_the_laboratory_eV": 534, "eV_Å²": {"r²SCAN": 512.0, "ZBL": 538.0}}}}, {"energy_eV": 300, "area_Å²": {"r²SCAN": 1.79, "LDA": 1.78, "PBE0": 1.79, "ωB97M-V": 1.79, "Hartree–Fock": 1.8, "MP2": 1.79, "CCSD(T)": 1.79, "ZBL": 1.83, "Kr–C": 1.9, "Molière": 2.25}, "formulas'_errors_in_%_of_r²SCAN's_area": {"ZBL": 2.5, "Kr–C": 5.9, "Molière": 25.7}, "nuclear_stopping": {"Ne on Sr": {"energy_in_the_laboratory_eV": 369, "eV_Å²": {"r²SCAN": 201.0, "ZBL": 206.0}}, "Sr on Ne": {"energy_in_the_laboratory_eV": 1603, "eV_Å²": {"r²SCAN": 873.0, "ZBL": 894.0}}}}, {"energy_eV": 1000, "area_Å²": {"r²SCAN": 0.884, "LDA": 0.88, "PBE0": 0.883, "ωB97M-V": 0.885, "Hartree–Fock": 0.887, "MP2": 0.885, "CCSD(T)": 0.885, "ZBL": 0.865, "Kr–C": 0.896, "Molière": 1.03}, "formulas'_errors_in_%_of_r²SCAN's_area": {"ZBL": -2.1, "Kr–C": 1.4, "Molière": 16.3}, "nuclear_stopping": {"Ne on Sr": {"energy_in_the_laboratory_eV": 1230, "eV_Å²": {"r²SCAN": 331.0, "ZBL": 324.0}}, "Sr on Ne": {"energy_in_the_laboratory_eV": 5342, "eV_Å²": {"r²SCAN": 1440.0, "ZBL": 1410.0}}}}, {"energy_eV": 3000, "area_Å²": {"r²SCAN": 0.397, "LDA": 0.395, "PBE0": 0.396, "ωB97M-V": 0.397, "Hartree–Fock": 0.397, "MP2": 0.397, "CCSD(T)": 0.397, "ZBL": 0.39, "Kr–C": 0.402, "Molière": 0.426}, "formulas'_errors_in_%_of_r²SCAN's_area": {"ZBL": -1.6, "Kr–C": 1.3, "Molière": 7.4}, "nuclear_stopping": {"Ne on Sr": {"energy_in_the_laboratory_eV": 3691, "eV_Å²": {"r²SCAN": 445.0, "ZBL": 438.0}}, "Sr on Ne": {"energy_in_the_laboratory_eV": 16026, "eV_Å²": {"r²SCAN": 1930.0, "ZBL": 1900.0}}}}]}, "electronic_states": {"about": "In r²SCAN. The screening is the energy as a share of the bare nuclei's repulsion. The spin is the excess of electrons with one spin over those with the other, or 2S. Where S² is well over S(S + 1), the determinant mixes several spin states, and its spin needn't be the true ground state's. Other methods' spins are given where their lowest configuration's differs. A dipole is positive if the second atom's end is. The next configuration's energy is over the lowest's, and is given only where one that was run lies within 1 eV. It has to differ in its numbers of σ, π, δ or φ electrons, or of doubly filled orbitals.", "values": [{"distance_Å": 0.2, "screening": 0.267, "electrons": "21 σ, 20 π, 7 δ", "spin": 2, "S²": 2.0, "highest_filled_level_eV": -4.38, "dipole_D": -0.2, "starts_tried": 13}, {"distance_Å": 0.25, "screening": 0.211, "electrons": "21 σ, 20 π, 7 δ", "spin": 2, "S²": 2.0, "highest_filled_level_eV": -3.62, "dipole_D": 0.11, "next_configuration_eV": 0.56, "starts_tried": 19}, {"distance_Å": 0.3, "screening": 0.166, "electrons": "22 σ, 20 π, 6 δ", "spin": 0, "S²": 1.0, "highest_filled_level_eV": -4.73, "dipole_D": 2.37, "spin_in_other_methods": {"LDA": 2, "PBE0": 2, "ωB97M-V": 2, "Hartree–Fock": 2, "MP2": 2, "CCSD(T)": 2}, "next_configuration_eV": 0.59, "starts_tried": 12}, {"distance_Å": 0.35, "screening": 0.132, "electrons": "22 σ, 20 π, 6 δ", "spin": 0, "S²": 1.0, "highest_filled_level_eV": -5.07, "dipole_D": 2.83, "spin_in_other_methods": {"LDA": 2, "PBE0": 2, "ωB97M-V": 2, "Hartree–Fock": 2, "MP2": 2, "CCSD(T)": 2}, "next_configuration_eV": 0.85, "starts_tried": 12}, {"distance_Å": 0.4, "screening": 0.106, "electrons": "22 σ, 20 π, 6 δ", "spin": 0, "S²": 1.0, "highest_filled_level_eV": -4.75, "dipole_D": 3.2, "spin_in_other_methods": {"LDA": 2, "PBE0": 2, "ωB97M-V": 2, "Hartree–Fock": 2, "MP2": 2, "CCSD(T)": 2}, "next_configuration_eV": 0.84, "starts_tried": 12}, {"distance_Å": 0.45, "screening": 0.0877, "electrons": "22 σ, 20 π, 6 δ", "spin": 0, "S²": 1.0, "highest_filled_level_eV": -4.49, "dipole_D": 3.4, "spin_in_other_methods": {"LDA": 2, "PBE0": 2, "ωB97M-V": 2, "Hartree–Fock": 2, "MP2": 2, "CCSD(T)": 2}, "next_configuration_eV": 0.83, "starts_tried": 18}, {"distance_Å": 0.5, "screening": 0.0733, "electrons": "22 σ, 20 π, 6 δ", "spin": 0, "S²": 1.0, "highest_filled_level_eV": -4.12, "dipole_D": 3.37, "spin_in_other_methods": {"LDA": 2, "PBE0": 2, "ωB97M-V": 2, "Hartree–Fock": 2, "MP2": 2, "CCSD(T)": 2}, "next_configuration_eV": 0.82, "starts_tried": 20}, {"distance_Å": 0.6, "screening": 0.0514, "electrons": "22 σ, 20 π, 6 δ", "spin": 0, "S²": 1.0, "highest_filled_level_eV": -2.7, "dipole_D": 2.1, "spin_in_other_methods": {"LDA": 2, "PBE0": 2, "ωB97M-V": 2, "Hartree–Fock": 2, "MP2": 2, "CCSD(T)": 2}, "next_configuration_eV": 0.74, "starts_tried": 17}, {"distance_Å": 0.7, "screening": 0.0351, "electrons": "23 σ, 20 π, 5 δ", "spin": 2, "S²": 2.0, "highest_filled_level_eV": -2.63, "dipole_D": 1.04, "next_configuration_eV": 0.09, "starts_tried": 20}, {"distance_Å": 0.8, "screening": 0.0242, "electrons": "23 σ, 20 π, 5 δ", "spin": 2, "S²": 2.0, "highest_filled_level_eV": -2.57, "dipole_D": 1.15, "spin_in_other_methods": {"MP2": 0, "CCSD(T)": 0}, "next_configuration_eV": 0.23, "starts_tried": 18}, {"distance_Å": 0.9, "screening": 0.0172, "electrons": "24 σ, 20 π, 4 δ", "spin": 0, "S²": 0.0, "highest_filled_level_eV": -3.33, "dipole_D": 0.42, "spin_in_other_methods": {"Hartree–Fock": 2}, "next_configuration_eV": 0.01, "starts_tried": 14}, {"distance_Å": 1.0, "screening": 0.0126, "electrons": "24 σ, 20 π, 4 δ", "spin": 0, "S²": 0.0, "highest_filled_level_eV": -3.35, "dipole_D": -0.14, "next_configuration_eV": 0.57, "starts_tried": 12}, {"distance_Å": 1.1, "screening": 0.00943, "electrons": "24 σ, 20 π, 4 δ", "spin": 0, "S²": 0.0, "highest_filled_level_eV": -3.35, "dipole_D": -0.56, "next_configuration_eV": 0.82, "starts_tried": 12}, {"distance_Å": 1.2, "screening": 0.00711, "electrons": "24 σ, 20 π, 4 δ", "spin": 0, "S²": 0.0, "highest_filled_level_eV": -3.33, "dipole_D": -0.75, "starts_tried": 12}, {"distance_Å": 1.3, "screening": 0.00531, "electrons": "24 σ, 20 π, 4 δ", "spin": 0, "S²": 0.0, "highest_filled_level_eV": -3.3, "dipole_D": -0.82, "starts_tried": 12}, {"distance_Å": 1.4, "screening": 0.00391, "electrons": "24 σ, 20 π, 4 δ", "spin": 0, "S²": 0.0, "highest_filled_level_eV": -3.28, "dipole_D": -0.89, "starts_tried": 12}, {"distance_Å": 1.5, "screening": 0.00283, "electrons": "24 σ, 20 π, 4 δ", "spin": 0, "S²": 0.0, "highest_filled_level_eV": -3.27, "dipole_D": -0.99, "starts_tried": 12}, {"distance_Å": 1.6, "screening": 0.00203, "electrons": "24 σ, 20 π, 4 δ", "spin": 0, "S²": 0.0, "highest_filled_level_eV": -3.27, "dipole_D": -1.11, "starts_tried": 12}, {"distance_Å": 1.8, "screening": 0.00101, "electrons": "24 σ, 20 π, 4 δ", "spin": 0, "S²": 0.0, "highest_filled_level_eV": -3.28, "dipole_D": -1.39, "starts_tried": 12}, {"distance_Å": 2.0, "screening": 0.000509, "electrons": "24 σ, 20 π, 4 δ", "spin": 0, "S²": 0.0, "highest_filled_level_eV": -3.3, "dipole_D": -1.62, "starts_tried": 12}, {"distance_Å": 2.2, "screening": 0.000271, "electrons": "24 σ, 20 π, 4 δ", "spin": 0, "S²": 0.0, "highest_filled_level_eV": -3.32, "dipole_D": -1.75, "starts_tried": 12}, {"distance_Å": 2.4, "screening": 0.000163, "electrons": "24 σ, 20 π, 4 δ", "spin": 0, "S²": 0.0, "highest_filled_level_eV": -3.35, "dipole_D": -1.76, "starts_tried": 12}, {"distance_Å": 2.6, "screening": 0.000112, "electrons": "24 σ, 20 π, 4 δ", "spin": 0, "S²": 0.0, "highest_filled_level_eV": -3.38, "dipole_D": -1.66, "starts_tried": 12}, {"distance_Å": 2.8, "screening": 8.39e-05, "electrons": "24 σ, 20 π, 4 δ", "spin": 0, "S²": 0.0, "highest_filled_level_eV": -3.41, "dipole_D": -1.47, "starts_tried": 12}, {"distance_Å": 3.0, "screening": 6.54e-05, "electrons": "24 σ, 20 π, 4 δ", "spin": 0, "S²": 0.0, "highest_filled_level_eV": -3.44, "dipole_D": -1.25, "starts_tried": 12}, {"distance_Å": 3.25, "screening": 4.72e-05, "electrons": "24 σ, 20 π, 4 δ", "spin": 0, "S²": 0.0, "highest_filled_level_eV": -3.48, "dipole_D": -0.96, "starts_tried": 12}, {"distance_Å": 3.5, "screening": 3.25e-05, "electrons": "24 σ, 20 π, 4 δ", "spin": 0, "S²": 0.0, "highest_filled_level_eV": -3.51, "dipole_D": -0.7, "starts_tried": 12}]}, "convergence_with_the_basis": [{"distance_Å": 0.3, "r²SCAN_eV": {"double_zeta": 3044.1, "triple_zeta": 3022.7, "quadruple_zeta": 3021.3}, "triple_over_quadruple_in_%": 0.0}, {"distance_Å": 0.7, "r²SCAN_eV": {"double_zeta": 276.7, "triple_zeta": 274.7, "quadruple_zeta": 274.3}, "triple_over_quadruple_in_%": 0.1}, {"distance_Å": 1.2, "r²SCAN_eV": {"double_zeta": 32.8, "triple_zeta": 32.41, "quadruple_zeta": 32.34}, "triple_over_quadruple_in_%": 0.2}, {"distance_Å": 1.8, "r²SCAN_eV": {"double_zeta": 3.111, "triple_zeta": 3.082, "quadruple_zeta": 3.073}, "triple_over_quadruple_in_%": 0.3}], "against_VASP": {"about": "How close VASP's PAW files can come. These are other runs than those above: r²SCAN without spin and with Fermi smearing of 0.3 eV, for the pair and its atoms, so that both codes treat spin and occupations alike. The values are free energies. VASP had its PBE-made files, a cubic box of 11 Å and the stated cutoff. Its error is against PySCF with all electrons, and includes those of its frozen cores, its overlapping spheres, its cutoff and its box, and that of PySCF's basis. The box's reached 3.5% in tests with Cs, at 3 eV. VASP's error is given as a percentage only where the all-electron repulsion is over 3 eV. A null is a run that didn't converge or finish, as VASP's may not where its spheres overlap far.", "values": [{"distance_Å": 0.8, "all_electrons_eV": 165.2, "VASP_eV": {"Ne and Sr_sv at 400 eV": 219.8, "Ne_GW and Sr_sv_GW at 900 eV": 204.4}, "error_in_%": {"Ne and Sr_sv at 400 eV": 33.1, "Ne_GW and Sr_sv_GW at 900 eV": 23.8}}, {"distance_Å": 0.9, "all_electrons_eV": 104.1, "VASP_eV": {"Ne and Sr_sv at 400 eV": 147.9, "Ne_GW and Sr_sv_GW at 900 eV": 131.9}, "error_in_%": {"Ne and Sr_sv at 400 eV": 42.1, "Ne_GW and Sr_sv_GW at 900 eV": 26.8}}, {"distance_Å": 1.0, "all_electrons_eV": 68.67, "VASP_eV": {"Ne and Sr_sv at 400 eV": 99.92, "Ne_GW and Sr_sv_GW at 900 eV": 84.96}, "error_in_%": {"Ne and Sr_sv at 400 eV": 45.5, "Ne_GW and Sr_sv_GW at 900 eV": 23.7}}, {"distance_Å": 1.1, "all_electrons_eV": 46.83, "VASP_eV": {"Ne and Sr_sv at 400 eV": 66.72, "Ne_GW and Sr_sv_GW at 900 eV": 55.04}, "error_in_%": {"Ne and Sr_sv at 400 eV": 42.5, "Ne_GW and Sr_sv_GW at 900 eV": 17.5}}, {"distance_Å": 1.2, "all_electrons_eV": 32.37, "VASP_eV": {"Ne and Sr_sv at 400 eV": 43.42, "Ne_GW and Sr_sv_GW at 900 eV": 35.82}, "error_in_%": {"Ne and Sr_sv at 400 eV": 34.1, "Ne_GW and Sr_sv_GW at 900 eV": 10.6}}, {"distance_Å": 1.3, "all_electrons_eV": 22.32, "VASP_eV": {"Ne and Sr_sv at 400 eV": 27.66, "Ne_GW and Sr_sv_GW at 900 eV": 23.36}, "error_in_%": {"Ne and Sr_sv at 400 eV": 23.9, "Ne_GW and Sr_sv_GW at 900 eV": 4.6}}, {"distance_Å": 1.4, "all_electrons_eV": 15.25, "VASP_eV": {"Ne and Sr_sv at 400 eV": 17.57, "Ne_GW and Sr_sv_GW at 900 eV": 15.37}, "error_in_%": {"Ne and Sr_sv at 400 eV": 15.2, "Ne_GW and Sr_sv_GW at 900 eV": 0.8}}, {"distance_Å": 1.5, "all_electrons_eV": 10.32, "VASP_eV": {"Ne and Sr_sv at 400 eV": 11.31, "Ne_GW and Sr_sv_GW at 900 eV": 10.25}, "error_in_%": {"Ne and Sr_sv at 400 eV": 9.7, "Ne_GW and Sr_sv_GW at 900 eV": -0.6}}, {"distance_Å": 1.6, "all_electrons_eV": 6.918, "VASP_eV": {"Ne and Sr_sv at 400 eV": 7.394, "Ne_GW and Sr_sv_GW at 900 eV": 6.896}, "error_in_%": {"Ne and Sr_sv at 400 eV": 6.9, "Ne_GW and Sr_sv_GW at 900 eV": -0.3}}, {"distance_Å": 1.8, "all_electrons_eV": 3.07, "VASP_eV": {"Ne and Sr_sv at 400 eV": 3.221, "Ne_GW and Sr_sv_GW at 900 eV": 3.09}, "error_in_%": {"Ne and Sr_sv at 400 eV": 4.9, "Ne_GW and Sr_sv_GW at 900 eV": 0.6}}, {"distance_Å": 2.0, "all_electrons_eV": 1.378, "VASP_eV": {"Ne and Sr_sv at 400 eV": 1.431, "Ne_GW and Sr_sv_GW at 900 eV": 1.379}}]}, "run_times": ["a free atom's levels in PySCF, in r²SCAN and then Hartree–Fock, to choose its frozen core, 2 runs (1 atoms): 2 to 3 s each on 16 vCPUs (AMD EPYC).", "all-electron runs of a free atom in PySCF: a search of its configurations in r²SCAN, and then LDA, PBE0, ωB97M-V, Hartree–Fock, MP2 and CCSD(T), 2 runs (1 atoms): 15 to 61 s each on 16 vCPUs (AMD EPYC).", "all-electron runs of the pair at each distance in PySCF: a search of its configurations in r²SCAN, and then LDA, PBE0, ωB97M-V, Hartree–Fock, MP2 and CCSD(T) (2 atoms): 3,093 s on 32 vCPUs (Intel Xeon).", "a search of the pair's configurations, in all-electron Hartree–Fock in PySCF (2 atoms): 302 s on 16 vCPUs (AMD EPYC).", "all-electron r²SCAN single points without spin in PySCF, of the pair and its atoms (2 atoms): 53 s on 16 vCPUs (Intel Xeon)."]}